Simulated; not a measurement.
{"formula": "C6H8CdCl2N2", "space_group": "P2_1/m", "property": "orbital make-up of the electronic states", "method": {"name": "r²SCAN+rVV10, with Löwdin's projections of the states", "program": "our DFT code", "known_error": "In our tests on 61 crystals, our DFT code and VASP agreed within 0.05 eV on a centre and 1 point on a share nine times in ten, but another choice of orbitals often changes a share by 10 to 60% of itself, and typically moves a centre by 0.1 eV, or by 0.3 for an early metal's d and 0.7 for a metal's p."}, "notes": ["Our DFT code projects the states on free atoms' orbitals, made orthogonal by Löwdin's method, and our own script averages over energy, so counts and shares are approximate.", "A shell's centre is the mean energy of the middle 80% of its filled states, over all its element's atoms, and its marks are the means around their 10% and 90% points. Its count includes its share of the bonds, so a formally empty shell has one too.", "What a shell has below the lowest energy that is counted, as in the 2s bands of N, O and F, is left out, so its count can be short.", "In our tests against measurement (in arXiv:1505.05245 and arXiv:2007.11150), r²SCAN put the d states of Zn and Cd 1.6 to 3.2 eV too high.", "Energies are from the valence-band top, and states are counted down to −12 eV, or −17 for Cd 4d. A shell may have gaps between its marks, so its centre is a mean and needn't be a level. Weight in a distant band can pull a mark far out, and the centre too.", "The shares of the highest filled and the lowest empty state are means over any states that are degenerate with them. Those within 0.3 eV can differ, since a flatter band nearby can outweigh that state.", "The remaining notes are on the crystal's structure and ground state.", "The gap in r²SCAN+rVV10 is typically 20 to 30% too narrow, by our tests."], "caution": "Some of these results are doubtful; see the notes after them.", "structure": {"cell": {"a": 6.062, "b": 7.517, "c": 9.954, "beta": 107.63}, "sites": [["N", "4f", 0.3421, 0.0587, 0.1892], ["H", "4f", 0.1741, 0.0848, 0.6068], ["H", "4f", 0.2546, 0.5779, 0.4105], ["H", "4f", 0.4015, 0.5655, 0.2211], ["H", "4f", 0.459, 0.1149, 0.1467], ["Cd", "2a", 0, 0, 0], ["C", "4f", 0.2119, 0.1576, 0.5224], ["C", "4f", 0.2573, 0.0663, 0.4125], ["C", "4f", 0.3074, 0.1568, 0.3034], ["Cl", "2e", 0.1135, 0.25, 0.8499], ["Cl", "2e", 0.7607, 0.25, 0.0827]], "relaxed_in": "r²SCAN+rVV10", "starting_structure": "a measured one from the Crystallography Open Database"}, "values": {"filled_shells": {"N 2p": {"electrons_per_atom": 4.1, "centre_eV": -6.2, "lower_mark_eV": -9.4, "upper_mark_eV": -1.7}, "H 1s": {"electrons_per_atom": 0.6, "centre_eV": -6.5, "lower_mark_eV": -9.8, "upper_mark_eV": -3.5}, "Cd 4d": {"electrons_per_atom": 10.0, "centre_eV": -7.46, "lower_mark_eV": -7.8, "upper_mark_eV": -6.5}, "C 2p": {"electrons_per_atom": 2.8, "centre_eV": -4.86, "lower_mark_eV": -9.6, "upper_mark_eV": -0.7}, "Cl 3p": {"electrons_per_atom": 5.7, "centre_eV": -2.3, "lower_mark_eV": -4.0, "upper_mark_eV": -1.5}}, "shares_within_0.3_eV_of_the_valence_band_top_percent": {"C 2p": 58, "N 2p": 25, "Cl 3p": 10, "Cd 4d": 2, "H 1s": 1, "the rest": 5}, "shares_within_0.3_eV_of_the_conduction_band_bottom_percent": {"C 2p": 34, "H 1s": 7, "Cl 3p": 6, "N 2p": 1, "the rest": 51}, "shares_of_the_highest_filled_state_percent": {"C 2p": 50, "N 2p": 29, "Cl 3p": 13, "Cd 4d": 3, "the rest": 5}, "shares_of_the_lowest_empty_state_percent": {"C 2p": 23, "H 1s": 10, "Cl 3p": 6, "N 2p": 1, "the rest": 58}}, "ground_state": {"method": "r²SCAN+rVV10", "program": "our DFT code", "energy_above_hull_meV_per_atom": 137, "magnetic_order": "none"}, "notes_on_the_results": {"notes": ["The rest of the states lies in shells that aren't named, such as most elements' outer s, or in no orbital, as between the atoms. At the conduction-band bottom it is so large that the named shells are a poor description. Most metals' empty p shells aren't projected on, so their neighbours' counts and shares take in part of that weight."]}, "run_times": {"this_property": ["Our DFT code, r²SCAN+rVV10 single point with density of states (38 atoms, 60 k-points, 480-point k-mesh for the density of states): 53 s on 16 vCPUs (AMD EPYC)."]}}